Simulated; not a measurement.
{"formula": "Cd5(PO4)3Cl", "space_group": "P6_3/m", "property": "orbital make-up of the electronic states", "method": {"name": "r²SCAN, with Löwdin's projections of the states", "program": "our DFT code", "known_error": "In our tests on 61 crystals, our DFT code and VASP agreed within 0.05 eV on a centre and 1 point on a share nine times in ten, but another choice of orbitals often changes a share by 10 to 60% of itself, and typically moves a centre by 0.1 eV, or by 0.3 for an early metal's d and 0.7 for a metal's p."}, "notes": ["Our DFT code projects the states on free atoms' orbitals, made orthogonal by Löwdin's method, and our own script averages over energy, so counts and shares are approximate.", "A shell's centre is the mean energy of the middle 80% of its filled states, over all its element's atoms, and its marks are the means around their 10% and 90% points. Its count includes its share of the bonds, so a formally empty shell has one too.", "What a shell has below the lowest energy that is counted, as in the 2s bands of N, O and F, is left out, so its count can be short.", "In our tests against measurement (in arXiv:1505.05245 and arXiv:2007.11150), r²SCAN put the d states of Zn and Cd 1.6 to 3.2 eV too high.", "Energies are from the valence-band top, and states are counted down to −12 eV, or −17 for Cd 4d. A shell may have gaps between its marks, so its centre is a mean and needn't be a level. Weight in a distant band can pull a mark far out, and the centre too.", "The shares of the highest filled and the lowest empty state are means over any states that are degenerate with them. Those within 0.3 eV can differ, since a flatter band nearby can outweigh that state.", "The remaining notes are on the crystal's structure and ground state.", "The gap in r²SCAN is typically 20 to 30% too narrow, by our tests."], "caution": "Some of these results are doubtful; see the notes after them.", "structure": {"cell": {"a": 9.753, "c": 6.493}, "sites": [["Cd", "4f", "1/3", "2/3", 0.0049], ["Cd", "6h", 0.2745, 0.024, 0.25], ["P", "6h", 0.4053, 0.3783, 0.25], ["O", "6h", 0.149, 0.6441, 0.25], ["O", "6h", 0.5429, 0.1334, 0.25], ["O", "12i", 0.0765, 0.3459, 0.5597], ["Cl", "2a", 0, 0, 0.25]], "relaxed_in": "r²SCAN", "starting_structure": "a measured one from the Crystallography Open Database"}, "values": {"filled_shells": {"Cd 4d": {"electrons_per_atom": 10.0, "centre_eV": -6.48, "lower_mark_eV": -7.2, "upper_mark_eV": -4.6}, "P 3p": {"electrons_per_atom": 1.0, "centre_eV": -5.16, "lower_mark_eV": -7.3, "upper_mark_eV": -2.9}, "O 2p": {"electrons_per_atom": 5.1, "centre_eV": -3.04, "lower_mark_eV": -6.9, "upper_mark_eV": -0.7}, "Cl 3p": {"electrons_per_atom": 5.7, "centre_eV": -2.04, "lower_mark_eV": -4.6, "upper_mark_eV": -0.5}}, "shares_within_0.3_eV_of_the_valence_band_top_percent": {"Cl 3p": 87, "O 2p": 11, "Cd 4d": 1, "the rest": 1}, "shares_within_0.3_eV_of_the_conduction_band_bottom_percent": {"O 2p": 3, "the rest": 96}, "shares_of_the_highest_filled_state_percent": {"Cl 3p": 92, "O 2p": 6, "Cd 4d": 1}, "shares_of_the_lowest_empty_state_percent": {"the rest": 99}}, "ground_state": {"method": "r²SCAN", "program": "our DFT code", "energy_above_hull_meV_per_atom": 0, "magnetic_order": "none"}, "notes_on_the_results": {"notes": ["The rest of the states lies in shells that aren't named, such as most elements' outer s, or in no orbital, as between the atoms. At the conduction-band bottom it is so large that the named shells are a poor description. Most metals' empty p shells aren't projected on, so their neighbours' counts and shares take in part of that weight."]}, "run_times": {"this_property": ["Our DFT code, r²SCAN single point with density of states (42 atoms, 36 k-points, 441-point k-mesh for the density of states): 51 s on 16 vCPUs (AMD EPYC)."]}}